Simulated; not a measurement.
{"formula": "Rb2YbCuCl6", "space_group": "Fm-3m", "property": "magnetic ordering temperature, exchange couplings and magnons", "method": {"name": "r²SCAN linear response, with a classical Monte Carlo", "program": "The DFT code and UppASD 6.0.2", "known_error": "Our tests had too few crystals with such spins to give its error, but a weak ferromagnet's temperature can be over ten times too high."}, "notes": ["These values belong to the calculated collinear order, which may well not be the real one, and another order would have others.", "The spins are turned slightly, with all the electrons free to relax, and the energy is mapped on E = −Σ J e·e over pairs of unit vectors, so a positive J favours parallel spins.", "The response is on a k-mesh of 343 points, with 112 empty bands and a smearing of 0.1 eV.", "The Curie–Weiss temperature is much rougher than an ordering temperature, and can have the wrong sign where couplings compete.", "The remaining notes are on the crystal's structure and ground state.", "r²SCAN binds trivalent Yb too weakly, by about 0.6 eV for each Yb atom beyond its usual error, and divalent YbCl₂ by 0.4, in our tests against measurement. It also puts Yb's filled 4f levels too high, which narrows the gap of a compound of divalent Yb or closes it.", "r²SCAN+rVV10 can give a metal moments that are too large, or that the real one lacks, and can choose the wrong order."], "caution": "Some of these results are doubtful; see the notes after them.", "structure": {"cell": {"a": 10.147}, "sites": [["Rb", "8c", 0.25, 0.25, 0.25], ["Yb", "4a", 0, 0, 0], ["Cu", "4b", 0.5, 0.5, 0.5], ["Cl", "24e", 0.2568, 0, 0]], "relaxed_in": "r²SCAN+rVV10", "starting_structure": "a guess, made by putting other elements into another crystal's structure, and relaxing or resizing it with learned potentials"}, "values": {"curie_temperature_K": null}, "ground_state": {"method": "r²SCAN+rVV10", "program": "dft", "energy_above_hull_meV_per_atom": 0, "magnetic_order": "ferromagnetic", "kind_of_order_is_decided_in_this_method": false}, "notes_on_the_results": {"notes": ["Because of the f moments of Yb, none of the figures below is given as a value.", "An oxide or a halide without a gap is often a false metal, whose couplings can be far from the real crystal's.", "In this calculation it is a metal. Its spins are Yb 0.64 and Cu 0.36 μB, with what they induce around them. Spin–orbit coupling is left out, and the functional describes the f moments of Yb badly, so what follows may be far from the truth.", "The chief couplings in meV, each with the first atom's number of such neighbours: Yb–Cu +3.98 (6 at 5.07 Å); Yb–Yb −0.28 (12 at 7.18 Å); Cu–Cu −0.14 (6 at 7.18 Å), −0.05 (6 at 7.18 Å), +2.08 (6 at 10.15 Å).", "All of one atom's couplings add up to: Yb +19.8, Cu +29.5 meV. The model fades them out between 7 and 14 Å, and each sum is of the faded ones, though the chief couplings are given whole.", "In the model this order is stable against every small turn, so no spiral, canting or other order lies lower.", "In a classical Monte Carlo (UppASD) it orders at 74 K, against 97 K in mean field. Moments this small change their size as they turn, which the model leaves out, so the temperatures may be wrong by a factor of two or more. The Curie–Weiss temperature is +72 K.", "Magnons, by UppASD's linear spin-wave theory without anisotropy: their band is 206 meV wide, and the stiffness D of ħω = Dq² is 530 meV Å². That is an exchange stiffness A of 0.81 pJ/m. The higher magnons would be broadened by the electrons' spin flips. The model holds these small moments at a fixed size, so its magnons may be far off.", "The remaining notes are on the crystal's structure and ground state.", "The magnetic order is undecided, since the lowest states are too close to rank with confidence.", "A distortion to a lower symmetry strains the crystal by up to 0.4% and shifts atoms by up to 0.01 Å, which is averaged out in the structure that is given.", "With an open 4f shell on Yb, the crystal may really have a gap: in our tests r²SCAN left none in NaYbS₂, to which HSE06 gave 2.2 eV."]}, "run_times": {"this_property": ["r²SCAN single point (10 atoms, 4×4×4 k-mesh, spin-polarised, light settings): 20 s on 4 vCPUs (Intel Xeon).", "r²SCAN single point with exchange couplings (10 atoms, 7×7×7 k-mesh, spin-polarised): 11 min on 16 vCPUs (Intel Xeon).", "UppASD, classical Heisenberg Monte Carlo temperature scan with the model's ground state and spin waves (2 spins and 80 couplings per cell, supercells of some thousands of spins): 21 s on 16 vCPUs (AMD EPYC).", "Together these used 3.1 vCPU-hours."]}}